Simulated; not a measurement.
{"formula": "Mg2Ag6Al", "space_group": "P4_2/mnm", "property": "Bader charges", "method": {"name": "r²SCAN, with Bader's analysis of the density", "program": "our DFT code", "known_error": "In our tests on over 100 crystals, our DFT code's and VASP's mean charges of an element differed by 0.01 e in the median, and by about 0.3 e at most, in perchlorates, where our DFT code's match a calculation with all the electrons."}, "notes": ["Sites are numbered by element in the order of the structure's list, and are given only where an element's atoms differ by 0.05 e or more.", "A Bader charge is not an oxidation state: in a salt it's usually smaller, and in an alloy it also counts how the atoms share the space.", "Our own script averages the atoms' charges, and gives any maximum of the density on a bond between two like atoms of a non-metal or metalloid to those atoms.", "Electrons between the atoms, as in an electride, count as an atom's unless the density has a maximum there."], "values": {"mean_charges_e": {"Mg": 1.59, "Ag": -0.7, "Al": 1.02}, "charges_of_unlike_sites_e": {"Ag1": -0.91, "Ag2": -0.6}, "mean_basin_volumes_Å3": {"Mg": 5.9, "Ag": 21.7, "Al": 11.9}}, "structure": {"cell": {"a": 8.412, "c": 4.353}, "sites": [["Mg", "4f", 0.3024, 0.3024, 0], ["Ag", "4g", 0.3678, 0.6322, 0], ["Ag", "8i", 0.0275, 0.6688, 0], ["Al", "2a", 0, 0, 0]], "relaxed_in": "r²SCAN", "starting_structure": "a calculated one from the Alexandria database"}, "ground_state": {"method": "r²SCAN", "program": "our DFT code", "energy_above_hull_meV_per_atom": 2, "magnetic_order": "none"}, "run_times": {"this_property": ["Our DFT code, r²SCAN single point with Bader charges (18 atoms, 300 k-points): 19 s on 16 vCPUs (AMD EPYC)."]}}